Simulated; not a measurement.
{"formula": "KV(CO3)2", "space_group": "P-1", "property": "band gap", "method": {"name": "HSE06, without phonons or spin–orbit coupling", "program": "dft", "known_error": "In our tests on seven magnetic oxides of Ti or V, HSE06's gap was 0.9 to 2.2 eV wider than the measured one."}, "notes": ["Whether the gap is direct is judged in the zone of the magnetic cell, which is twice as large as the crystal's primitive cell and folds its bands.", "Excitations within a partly filled d shell can absorb light far below this gap.", "The remaining notes are on the crystal's structure and ground state.", "r²SCAN+U can choose the wrong magnetic order, or give one to a crystal that really has none.", "With a U, an order of the d orbitals can distort a crystal far more than it really does."], "values": {"band_gap_eV": 3.22, "gap_type": "indirect", "least_direct_gap_eV": 3.26, "sizes_of_the_largest_moments_within_atomic_spheres_μB": {"V": 1.55}}, "structure": {"cell": {"a": 4.811, "b": 4.886, "c": 6.512, "alpha": 91.5, "beta": 109.87, "gamma": 119.31}, "sites": [["K", "1a", 0, 0, 0], ["V", "1g", 0, 0.5, 0.5], ["C", "2i", 0.457, 0.2253, 0.6887], ["O", "2i", 0.226, 0.2861, 0.6876], ["O", "2i", 0.2489, 0.5431, 0.3057], ["O", "2i", 0.4116, 0.9477, 0.7017]], "relaxed_in": "r²SCAN+U (U = 1 eV on V)", "starting_structure": "a guess, made by putting other elements into another crystal's structure, and relaxing or resizing it with learned potentials"}, "ground_state": {"method": "r²SCAN+U", "program": "dft", "energy_above_hull_meV_per_atom": 0, "band_gap_eV": 1.59, "magnetic_order": "antiferromagnetic"}, "notes_on_the_results": {"notes": ["The remaining notes are on the crystal's structure and ground state.", "The crystal's relaxation began in space group R-3 with 10 atoms in the primitive cell, and didn't keep that symmetry."]}, "run_times": {"this_property": ["HSE06 single point with band energies (20 atoms, 45 k-points, bands at 10 k-points, spin-polarised): 75 s on 16 vCPUs (Intel Xeon)."]}}